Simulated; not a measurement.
{"formula": "HgZnTe2", "space_group": "I-42d", "property": "lattice thermal conductivity", "of": {"temperature_K": 600}, "method": {"name": "the phonons' Boltzmann equation with three-phonon, four-phonon and isotope scattering, and wave-like tunnelling between branches, on forces from r²SCAN+rVV10", "program": "The DFT code, phono3py 4.13 and FourPhonon 1.3, with our own scripts for the force constants", "known_error": "In our tests near 300 K, some in PBEsol, crystals that were too anharmonic for this method or had imaginary modes came out at 0.3 to 4 times the measured value."}, "notes": ["Hg and Zn are ordered here on sites with like surroundings, over which a real sample may mix them at random. The conductivity is the ordered model's. Scattering by disorder is left out, so the disordered alloy's may be several times lower, above all where it mixes unlike masses.", "Wavevectors q are in the reciprocal axes of the conventional cell.", "The values leave out spin–orbit coupling.", "The remaining notes are on the crystal's structure and ground state.", "The ground state's two gaps alone don't show whether spin–orbit coupling has inverted the bands.", "Without spin–orbit coupling, a narrow gap in r²SCAN+rVV10 of a compound of Sb, Te, Hg or Tl can be too wide as well as too narrow.", "With spin–orbit coupling a gap in r²SCAN+rVV10 is usually too narrow, unless the bands are inverted, so it needn't be nearer the real one than the gap without."], "caution": "Some of these results are doubtful; see the notes after them.", "values": {"conductivity_W_per_m_K": null}, "structure": {"cell": {"a": 6.312, "c": 12.513}, "sites": [["Hg", "4a", 0, 0, 0], ["Zn", "4b", 0, 0, 0.5], ["Te", "8d", 0.2757, 0.25, 0.125]], "relaxed_in": "r²SCAN+rVV10", "starting_structure": "a calculated one from the Open Quantum Materials Database"}, "ground_state": {"method": "r²SCAN+rVV10", "program": "dft", "energy_above_hull_meV_per_atom": 3, "magnetic_order": "none"}, "notes_on_the_results": {"notes": ["The conductivity isn't settled, since in displacements as large as thermal motion's at 600 K the cubic forces are 34.5% of the harmonic ones, and we trust force constants of the lattice at rest only up to 30%. The fitted force constants give no imaginary phonon.", "Its phonons' widths are on average 10.2% of their frequencies, where we trust this perturbation theory only up to 8%. Without four-phonon scattering, whose calculated rates are unsure once they are so high, the mean width would be 6.1%. The solution itself came to 0.50 W/(m K), as a mean over directions. That and the figures below may be far off, and count as no values. In our tests, crystals that were too anharmonic mostly came out at 0.4 to 0.9 times their measured conductivities, but CuI at 4 times. The force constants were fitted to the forces in 140 randomly displaced supercells, with Born charges found by perturbation theory with r²SCAN.", "By direction, the solution came to 0.48 W/(m K) in the plane of a and b, and 0.52 along c.", "The heat capacity is 1.32 MJ/(m³ K). In displacements as large as classical thermal motion's, the cubic forces are 35% of the harmonic ones. The strongest bonds set that figure, which says little of a loosely held atom. Over all the modes, most of which carry little heat, the phonons' widths are on average 10.2% of their frequencies, and would be 6.1% without four-phonon scattering. Four-phonon collisions make 43% of the scattering of those that carry the heat.", "Half of the heat is carried by phonons below 17 cm⁻¹, and nine tenths below 75, in a spectrum that reaches 195 and whose widest gap runs from 145 to 167. Half is carried by free paths of over 13 nm, in modes that hold 0.42% of the heat capacity. Half is carried by phonons that are faster than 1.6 km/s, and half by those that live longer than 10 ps. These medians follow whichever modes still carry the heat, so more scattering can raise them.", "By frequency, in steps of 10 cm⁻¹ from zero, the shares of the heat are 27, 28, 8, 7, 4, 3, 8, 7 and 3%, with 5% above 90. By branch, counted from the lowest at each wavevector, the first 6 carry 28, 23, 11, 2, 4 and 4%, and the other 18 together 27%.", "These are the 8 modes with the largest shares of the heat on this mesh of 1,210 wavevectors, each with its number of equivalent wavevectors, its frequency, speed and lifetime, and their joint share: branch 1 at q = (1/11, 0, 0), ×4, 8 cm⁻¹, 1.7 km/s, 100 ps, 7.7%; branch 2 at q = (1/11, 0, 0), ×4, 9 cm⁻¹, 1.6 km/s, 84 ps, 5.8%; branch 3 at q = (0, 0, 1/5), ×2, 16 cm⁻¹, 2.8 km/s, 40 ps, 4.7%; branch 1 at q = (1/11, 0, 1/5), ×8, 9 cm⁻¹, 1.1 km/s, 61 ps, 3.8%; branch 3 at q = (1/11, 0, 0), ×4, 15 cm⁻¹, 3.0 km/s, 16 ps, 3.6%; branch 2 at q = (0, 0, 1/5), ×2, 9 cm⁻¹, 1.7 km/s, 84 ps, 3.4%; branch 1 at q = (0, 0, 1/5), ×2, 9 cm⁻¹, 1.7 km/s, 84 ps, 3.4%; branch 2 at q = (1/11, 1/11, 1/5), ×8, 12 cm⁻¹, 1.3 km/s, 44 ps, 3.0%. The modes nearest Γ also stand for the longer waves that the mesh misses, so their shares, and those of the lowest frequencies, depend on the mesh. The four-phonon rates are sampled at random, so the lifetime and share of a mode that is scattered mostly that way can be far off.", "It would be 88% higher without four-phonon scattering, the same with one isotope of each element, and the same by relaxation times. The rise without four-phonon scattering is more than those collisions' share suggests, partly since it rests on modes with little other scattering, which are sampled coarsely. Tunnelling between modes gives 24% of it, or 0.12 W/(m K), which is left out of the shares of the heat above. Our own correction for the longest sound waves, which phono3py's mesh samples poorly, gives 13% of the conductivity. In grains of 100 nm, whose walls scatter every phonon, it is 0.39 W/(m K), or 78% as much. Of the heat in those grains, tunnelling aside, half is carried below 30 cm⁻¹ and nine tenths below 81, and the lowest three branches carry 48%. Tunnelling isn't calculated again for the mean values without four-phonon scattering, with one isotope of each element and in grains, but is held at 0.12 W/(m K).", "By the fitted force constants, the lowest optical mode at Γ is 24 cm⁻¹, moving the atoms mostly perpendicular to c, with 69% of its kinetic energy on Hg and 26% on Te; and the lowest mode of the waves that double the cell, at the zone-boundary point q = (0, 0, 1), is 20 cm⁻¹, moving the atoms mostly perpendicular to c, with 74% of its kinetic energy on Hg and 25% on Te. Under 40 cm⁻¹ the fit can be off by tens of cm⁻¹, and can hide a weak instability.", "At 600 K its phonons are strongly damped. Heat then also shifts their frequencies, which is left out, and can change the value by a third or more.", "A separate calculation of its harmonic spectrum, by frozen waves, found no imaginary mode at its own wavevectors."]}, "run_times": {"this_property": ["Drawing of randomly displaced supercells: 2 s on 4 vCPUs (AMD EPYC).", "r²SCAN+rVV10 single point, 128 runs: from 9 s (24 atoms, 12 k-points) to 28 s (32 atoms, 12 k-points) on 16 vCPUs (AMD EPYC), summing to 31 min.", "r²SCAN+rVV10 single point, 16 runs (24 atoms, 9 k-points): 20 to 28 s each on 4 vCPUs (AMD EPYC), summing to 6.9 min.", "r²SCAN DFPT permittivity and Born charges with their ground state (8 atoms, 147 k-points, further k-points of its own for the field's response): 79 s on 16 vCPUs (AMD EPYC).", "phono3py and FourPhonon, phonon Boltzmann transport with three-phonon scattering and randomly sampled four-phonon processes, after a fit of force constants to given forces (8 atoms, 1,210 three-phonon q-points): 2.3 min on 16 vCPUs (AMD EPYC).", "Together these used 9.6 vCPU-hours."]}}